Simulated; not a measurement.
{"formula": "HgCdSe2", "space_group": "Pmn2_1", "property": "lattice thermal conductivity", "of": {"temperature_K": 600}, "method": {"name": "the phonons' Boltzmann equation with three-phonon, four-phonon and isotope scattering, and wave-like tunnelling between branches, on forces from r²SCAN+rVV10", "program": "The DFT code, phono3py 4.13 and FourPhonon 1.3, with our own scripts for the force constants", "known_error": "In our tests near 300 K, some in PBEsol, crystals that were too anharmonic for this method or had imaginary modes came out at 0.3 to 4 times the measured value."}, "notes": ["Hg and Cd are ordered here on sites with like surroundings, over which a real sample may mix them at random. The conductivity is the ordered model's. Scattering by disorder is left out, so the disordered alloy's may be several times lower, above all where it mixes unlike masses.", "An element's sites are numbered in the order in which the structure lists them.", "Wavevectors q are in the reciprocal axes of the conventional cell.", "The values leave out spin–orbit coupling.", "The remaining notes are on the crystal's structure and ground state.", "With spin–orbit coupling a gap in r²SCAN+rVV10 is usually too narrow, so it needn't be nearer the real one than the gap without."], "caution": "Some of these results are doubtful; see the notes after them.", "structure": {"cell": {"a": 4.333, "b": 8.648, "c": 6.125}, "sites": [["Hg", "2a", 0, 0.1281, 0], ["Cd", "2a", 0, 0.6259, -0.0004], ["Se", "2a", 0, 0.3781, 0.2531], ["Se", "2a", 0, 0.8751, 0.2482]], "relaxed_in": "r²SCAN+rVV10", "starting_structure": "a calculated one from the Alexandria database"}, "values": {"conductivity_W_per_m_K": null}, "ground_state": {"method": "r²SCAN+rVV10", "program": "dft", "energy_above_hull_meV_per_atom": 16, "magnetic_order": "none"}, "notes_on_the_results": {"notes": ["The conductivity isn't settled, since in displacements as large as thermal motion's at 600 K the cubic forces are 38.0% of the harmonic ones, and we trust force constants of the lattice at rest only up to 30%. The fitted force constants give no imaginary phonon.", "Its phonons' widths are on average 22.7% of their frequencies, counting none as over 100%, where we trust this perturbation theory only up to 8%. Without four-phonon scattering, whose calculated rates are unsure once they are so high, the mean width would be 6.3%. The solution itself came to 0.33 W/(m K), as a mean over directions. That and the figures below may be far off, and count as no values. In our tests, crystals that were too anharmonic mostly came out at 0.4 to 0.9 times their measured conductivities, but CuI at 4 times. The force constants were fitted to the forces in 178 randomly displaced supercells, without the long-range forces of Born charges, for which the crystal's gap in r²SCAN+rVV10 is too narrow.", "By direction, the solution came to 0.37 W/(m K) along a, 0.30 along b and 0.32 along c.", "The heat capacity is 1.43 MJ/(m³ K). In displacements as large as classical thermal motion's, the cubic forces are 38% of the harmonic ones. The strongest bonds set that figure, which says little of a loosely held atom. Over all the modes, most of which carry little heat, the phonons' widths are on average 22.7% of their frequencies, and would be 6.3% without four-phonon scattering. Four-phonon collisions make 55% of the scattering of those that carry the heat.", "Half of the heat is carried by phonons below 42 cm⁻¹, and nine tenths below 90, in a spectrum that reaches 192 and whose widest gap runs from 122 to 135. Half is carried by free paths of over 2.2 nm, in modes that hold 1.5% of the heat capacity. Half is carried by phonons that are faster than 1.5 km/s, and half by those that live longer than 1.2 ps. These medians follow whichever modes still carry the heat, so more scattering can raise them.", "By frequency, in steps of 20 cm⁻¹ from zero, the shares of the heat are 34, 15, 15, 18, 10 and 5%, with 3% above 120. By branch, counted from the lowest at each wavevector, the first 6 carry 17, 16, 2, 2, 4 and 5%, and the other 18 together 54%.", "These are the 8 modes with the largest shares of the heat on this mesh of 1,155 wavevectors, each with its number of equivalent wavevectors, its frequency, speed and lifetime, and their joint share: branch 2 at q = (1/15, 0, 0), ×2, 8 cm⁻¹, 1.6 km/s, 56 ps, 4.7%; branch 2 at q = (0, 0, 1/11), ×2, 8 cm⁻¹, 1.6 km/s, 45 ps, 3.4%; branch 1 at q = (0, 0, 1/11), ×2, 8 cm⁻¹, 1.6 km/s, 38 ps, 2.9%; branch 1 at q = (1/15, 1/7, 1/11), ×8, 9 cm⁻¹, 1.4 km/s, 14 ps, 2.7%; branch 2 at q = (0, 1/7, 0), ×2, 9 cm⁻¹, 1.6 km/s, 27 ps, 2.6%; branch 1 at q = (0, 1/7, 1/11), ×4, 9 cm⁻¹, 1.1 km/s, 26 ps, 1.8%; branch 1 at q = (1/15, 0, 1/11), ×4, 8 cm⁻¹, 1.0 km/s, 29 ps, 1.7%; branch 6 at q = (0, 1/7, 1/11), ×4, 25 cm⁻¹, 3.0 km/s, 2.7 ps, 1.4%. The modes nearest Γ also stand for the longer waves that the mesh misses, so their shares, and those of the lowest frequencies, depend on the mesh. The four-phonon rates are sampled at random, so the lifetime and share of a mode that is scattered mostly that way can be far off.", "It would be 128% higher without four-phonon scattering, the same with one isotope of each element, and the same by relaxation times, which treat every collision as resisting the flow. The rise without four-phonon scattering is more than those collisions' share suggests, partly since it rests on modes with little other scattering, which are sampled coarsely. Tunnelling between modes gives 48% of it, or 0.16 W/(m K), which is left out of the shares of the heat above. Our own correction for the longest sound waves, which phono3py's mesh samples poorly, gives 6% of the conductivity. In grains of 100 nm, whose walls scatter every phonon, it is 0.31 W/(m K), or 94% as much. That includes 0.16 W/(m K) of tunnelling, which was calculated again with the walls' scattering added to the modes' widths. Of the heat in those grains, tunnelling aside, half is carried below 48 cm⁻¹ and nine tenths below 91, and the lowest three branches carry 28%. With tunnelling, the conductivity within such a grain is 0.35 W/(m K) along a, 0.28 along b and 0.30 along c. Tunnelling isn't calculated again for the mean values without four-phonon scattering and with one isotope of each element, but is held at 0.16 W/(m K).", "By the fitted force constants, the lowest optical mode at Γ is 15 cm⁻¹, moving the atoms mostly along a, with 84% of its kinetic energy on Hg and 15% on Se (15% on Se2); and the lowest mode of the waves that double the cell, at q = (0, 1/2, 0), is 15 cm⁻¹, moving the atoms mostly along a, with 81% of its kinetic energy on Hg and 17% on Se (16% on Se2). Under 40 cm⁻¹ the fit can be off by tens of cm⁻¹, and can hide a weak instability. A mode can be low because its atoms are heavy, so these shares needn't show which atom is held most loosely.", "At 600 K its phonons are strongly damped. Heat then also shifts their frequencies, which is left out, and can change the value by a third or more.", "Its harmonic spectrum, by frozen waves, leaves it unsettled whether any mode is imaginary.", "The remaining notes are on the crystal's structure and ground state.", "In r²SCAN+rVV10, a gap as narrow as this crystal's is often half the real one, or less."]}, "run_times": {"this_property": ["Drawing of randomly displaced supercells: 1 s on 4 vCPUs (AMD EPYC).", "r²SCAN+rVV10 single point, 182 runs: from 12 s (24 atoms, 24 k-points) to 84 s (40 atoms, 48 k-points) on 16 vCPUs (AMD EPYC), summing to 90 min.", "phono3py and FourPhonon, phonon Boltzmann transport with three-phonon scattering and randomly sampled four-phonon processes, after a fit of force constants to given forces (8 atoms, 1,155 three-phonon q-points): 2.9 min on 16 vCPUs (AMD EPYC).", "Together these used 25 vCPU-hours."]}}